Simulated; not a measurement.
{"formula": "Rh5Zn4Sn", "space_group": "P4/mmm", "property": "relaxed structure and formation energy", "method": {"name": "r²SCAN", "program": "dft", "known_error": "On alloys and other crystals with few anions or none in our tests, it missed measured formation enthalpies by 0.05 eV per atom and volumes by 1.5% on average. Its competing phases and elements may have used any of our builds. Put on one zero, their energies agreed within 0.13 meV per atom in nine of ten, but about one magnetic run in fifty ended in another state."}, "notes": ["A learned potential took the relaxation's first steps, and DFT finished it. No distortion of lower symmetry was looked for, except any that an order of spins or orbitals brings, so the crystal may be unstable against one.", "The values with spin–orbit coupling rest on a further run, with no atom moved. All the others leave it out.", "The hull is built from a list of measured and predicted phases of these elements, in the same method. Most of those were relaxed by a learned potential and then loosely by DFT, which in a few left the potential's cell as it was.", "In our tests the cohesive energies of 22 transition metals missed by 0.4 eV per atom on average, and a compound carries its elements' errors in proportion.", "The states at the Fermi level are averaged over about 0.1 eV.", "A label such as Rh1 counts that element's sites, in the structure's order.", "The formation energy is relative to fcc Rh, hcp Zn and grey Sn.", "Our list of phases has no other structure of this formula, so none was compared.", "r²SCAN puts grey tin, the reference for Sn, about 0.1 eV per atom too far below white tin, the metal (against the real difference in Mehl et al., arXiv:2010.07168). So a metal's formation energy can be about 0.1 eV too high for each Sn atom, as our fit to measured intermetallics also finds, with a wide scatter. That changes its energy above the hull only where elemental Sn is a competing phase."], "structure": {"cell": {"a": 3.059, "c": 14.926}, "sites": [["Rh", "1a", 0, 0, 0], ["Rh", "2g", 0, 0, 0.1945], ["Rh", "2g", 0, 0, 0.3937], ["Zn", "2h", 0.5, 0.5, 0.0966], ["Zn", "2h", 0.5, 0.5, 0.2877], ["Sn", "1d", 0.5, 0.5, 0.5]], "relaxed_in": "r²SCAN", "before_relaxation": {"source": "a calculated one from the Alexandria database", "space_group": "P4/mmm", "cell": {"a": 3.099, "c": 15.079}, "sites": [["Rh", "1a", 0, 0, 0], ["Rh", "2g", 0, 0, 0.1946], ["Rh", "2g", 0, 0, 0.394], ["Zn", "2h", 0.5, 0.5, 0.0964], ["Zn", "2h", 0.5, 0.5, 0.2877], ["Sn", "1d", 0.5, 0.5, 0.5]]}}, "values": {"formation_energy_eV_per_atom": -0.454, "energy_above_hull_meV_per_atom": 57, "cohesive_energy_eV_per_atom": 4.09, "band_gap_eV": 0.0, "states_at_fermi_level_per_eV_per_atom": 0.3, "unenhanced_sommerfeld_coefficient_mJ_per_K2_per_mol_of_atoms": 0.71, "density_g_per_cm3": 10.64, "volume_Å3_per_atom": 13.97, "magnetic_order": "none", "formation_energy_with_spin_orbit_eV_per_atom": -0.451, "band_gap_with_spin_orbit_eV": 0.0, "states_at_fermi_level_with_spin_orbit_per_eV_per_atom": 0.3, "dimensions_of_bonding": 3, "is_polar": false, "nearest_neighbours_Å": {"Rh–Zn": 2.57, "Rh–Sn": 2.68}, "neighbours": {"Rh1": "8 Zn at 2.60 Å and 6 Rh (2 at 2.90 and 4 at 3.06 Å)", "Rh2": "8 Zn (4 at 2.57 and 4 at 2.61 Å) and 6 Rh (1 at 2.90, 1 at 2.97 and 4 at 3.06 Å)", "Rh3": "4 Zn at 2.68 Å, 4 Sn at 2.68 Å and 5 Rh (1 at 2.97 and 4 at 3.06 Å)", "Zn1": "8 Rh (4 at 2.60 and 4 at 2.61 Å) and 6 Zn (1 at 2.85, 1 at 2.88 and 4 at 3.06 Å)", "Zn2": "8 Rh (4 at 2.57 and 4 at 2.68 Å) and 5 Zn (1 at 2.85 and 4 at 3.06 Å)", "Sn": "8 Rh at 2.68 Å and 4 Sn at 3.06 Å"}, "shortest_distances_of_other_pairs_Å": {"Zn–Sn": 3.17}, "lowest_mixture_of_other_formulas": [{"formula": "Rh6Zn5Sn", "space_group": "Cmmm", "share_of_atoms": 0.6, "formation_energy_eV_per_atom": -0.501, "structure_is_from": "Alexandria"}, {"formula": "Rh4Zn3Sn", "space_group": "P4/mmm", "share_of_atoms": 0.4, "formation_energy_eV_per_atom": -0.525, "structure_is_from": "OQMD"}], "energy_above_that_mixture_meV_per_atom": 57}, "notes_on_the_results": {"notes": ["No lower state came from starting with parallel spins."]}, "run_times": {"relaxation_and_ground_state": ["The learned potential PET-MAD, first guess at the structure, which DFT may not use (10 atoms): 14 s on 4 vCPUs (AMD EPYC).", "r²SCAN single point, 5 runs (10 atoms): from 11 s (256 k-points, light settings) to 17 s (676 k-points) on 4 vCPUs (AMD EPYC), summing to 70 s.", "r²SCAN relaxation (10 atoms, 288 k-points, 4 steps): 23 s on 4 vCPUs (AMD EPYC).", "r²SCAN single point with band energies (10 atoms, 324 k-points, bands at 162 k-points): 11 s on 16 vCPUs (AMD EPYC).", "r²SCAN single point with density of states (10 atoms, 162 k-points, 1,296-point k-mesh for the density of states): 19 s on 4 vCPUs (AMD EPYC).", "r²SCAN+SOC single point with density of states (10 atoms, 162 k-points, 1,296-point k-mesh for the density of states): 24 s on 16 vCPUs (AMD EPYC).", "Together these used 18 vCPU-minutes."]}}